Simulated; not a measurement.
{"series": "The ions of M(PF3), in the gas", "what_changes": "the central atom, M", "about": "These values are gathered from the members' own records, and the series may have further members that aren't given here. A pair of members is compared in the methods that have both. The methods disagree on it if two put it in opposite orders, each by more than any stated margin, and it's otherwise too close to tell if one is within that margin. Signs are counted likewise. A percentage is null where the mean size is within the margin. Agreement between methods doesn't show that they're right.", "quantities": [{"quantity": "the vertical ionisation energy, in eV", "methods_and_checks": ["Single points in PySCF, in a triple-zeta basis with diffuse functions (quadruple zeta for CCSD(T)), on ωB97X-D3(BJ) structures, with a shared spin–orbit shift and, unless the value is vertical, zero-point energy. A member may never have been made. The check that follows covers only the members that are marked as within it. On 24 measured vertical ionisation energies of transition metals' compounds (d⁰ and d¹⁰ halides and oxides, metallocenes and two carbonyls), ωB97M-V is off by a mean of 0.22 eV (2.3%), which passes the limit of 5% that was set beforehand, as do its trends."], "members": [{"member": "Cr(PF3)", "ωB97M-V": 6.07, "PBE0-D3(BJ)": 6.31, "r²SCAN-D4": 6.55, "B2GP-PLYP-D3(BJ)": 6.07, "CCSD(T)": 6.11}, {"member": "Mo(PF3)", "note": "The septet of Mo(PF3) lies too close to its quintet to be sure of its spin.", "ωB97M-V": 6.7, "PBE0-D3(BJ)": 6.84, "r²SCAN-D4": 6.88, "B2GP-PLYP-D3(BJ)": 6.84, "CCSD(T)": 6.83}, {"member": "W(PF3)", "note": "The methods disagree on the spin of W(PF3): the septet is lower in ωB97M-V, by up to 0.08 eV. The relaxed W(PF3) is taken as the quintet in every method. The spin–orbit shift, which is only rough for a transition metal's ions, is 0.34 eV for this value. Its own record has more doubts.", "ωB97M-V": 7.17, "PBE0-D3(BJ)": 7.34, "r²SCAN-D4": 7.37, "B2GP-PLYP-D3(BJ)": 7.34, "CCSD(T)": 7.33}, {"member": "Fe(PF3)", "note": "The methods disagree on the form of Fe(PF3): another is lower in ωB97M-V, by up to 0.23 eV. The methods disagree on the spin of Fe(PF3): the triplet is lower in ωB97M-V, by up to 0.07 eV. The relaxed Fe(PF3) is taken as the quintet in every method.", "ωB97M-V": 6.41, "PBE0-D3(BJ)": 6.71, "r²SCAN-D4": 6.96, "B2GP-PLYP-D3(BJ)": 6.66, "CCSD(T)": 6.72}, {"member": "Rh(PF3)", "ωB97M-V": 8.14, "PBE0-D3(BJ)": 8.07, "r²SCAN-D4": 8.03, "B2GP-PLYP-D3(BJ)": 8.3, "CCSD(T)": 8.22}, {"member": "Ir(PF3)", "ωB97M-V": 8.48, "PBE0-D3(BJ)": 8.49, "r²SCAN-D4": 8.52, "B2GP-PLYP-D3(BJ)": 8.71, "CCSD(T)": 8.68}, {"member": "Ni(PF3)", "note": "ωB97M-V is 0.52 eV from CCSD(T) for this value, so the main value is unsure. CCSD(T) is unsure, since its triples move it by 0.81 eV for this value. Its own record has more doubts.", "ωB97M-V": 7.67, "PBE0-D3(BJ)": 7.68, "r²SCAN-D4": 8.09, "B2GP-PLYP-D3(BJ)": 8.99, "CCSD(T)": 8.19}, {"member": "Pd(PF3)", "ωB97M-V": 8.76, "PBE0-D3(BJ)": 8.77, "r²SCAN-D4": 8.8, "B2GP-PLYP-D3(BJ)": 9.02, "CCSD(T)": 8.94}, {"member": "Pt(PF3)", "note": "ωB97M-V is 0.36 eV from CCSD(T) for this value, so the main value is unsure.", "ωB97M-V": 8.84, "PBE0-D3(BJ)": 8.98, "r²SCAN-D4": 9.1, "B2GP-PLYP-D3(BJ)": 9.19, "CCSD(T)": 9.2}, {"member": "Cu(PF3)", "ωB97M-V": 6.48, "PBE0-D3(BJ)": 6.65, "r²SCAN-D4": 6.92, "B2GP-PLYP-D3(BJ)": 6.6, "CCSD(T)": 6.55}, {"member": "Ag(PF3)", "ωB97M-V": 6.79, "PBE0-D3(BJ)": 7.1, "r²SCAN-D4": 7.22, "B2GP-PLYP-D3(BJ)": 7.05, "CCSD(T)": 7.05}, {"member": "Au(PF3)", "ωB97M-V": 7.31, "PBE0-D3(BJ)": 7.49, "r²SCAN-D4": 7.67, "B2GP-PLYP-D3(BJ)": 7.51, "CCSD(T)": 7.5}], "agreement": {"margin": 0.05, "all methods": {"on_each_member's_sign": {"agree": 12, "disagree": 0}, "on_each_pair's_order": {"agree": 60, "disagree": 4, "too_close_to_tell": 2}}, "PBE0-D3(BJ) against ωB97M-V": {"on_each_member's_sign": {"agree": 12, "disagree": 0}, "on_each_pair's_order": {"agree": 65, "disagree": 1}, "mean_difference": 0.134, "mean_absolute_difference_as_percent_of_the_mean_size": 2.0, "mean_absolute_difference_in_changes_between_members_as_percent_of_their_mean_size": 12.4}, "r²SCAN-D4 against ωB97M-V": {"on_each_member's_sign": {"agree": 12, "disagree": 0}, "on_each_pair's_order": {"agree": 62, "disagree": 2, "too_close_to_tell": 2}, "mean_difference": 0.274, "mean_absolute_difference_as_percent_of_the_mean_size": 4.0, "mean_absolute_difference_in_changes_between_members_as_percent_of_their_mean_size": 21.2}, "B2GP-PLYP-D3(BJ) against ωB97M-V": {"on_each_member's_sign": {"agree": 12, "disagree": 0}, "on_each_pair's_order": {"agree": 62, "disagree": 3, "too_close_to_tell": 1}, "mean_difference": 0.288, "mean_absolute_difference_as_percent_of_the_mean_size": 3.9, "mean_absolute_difference_in_changes_between_members_as_percent_of_their_mean_size": 24.1}, "CCSD(T) against ωB97M-V": {"on_each_member's_sign": {"agree": 12, "disagree": 0}, "on_each_pair's_order": {"agree": 64, "disagree": 1, "too_close_to_tell": 1}, "mean_difference": 0.208, "mean_absolute_difference_as_percent_of_the_mean_size": 2.8, "mean_absolute_difference_in_changes_between_members_as_percent_of_their_mean_size": 13.6}}}, {"quantity": "the adiabatic ionisation energy, in eV", "methods_and_checks": ["Single points in PySCF, in a triple-zeta basis with diffuse functions (quadruple zeta for CCSD(T)), on ωB97X-D3(BJ) structures, with a shared spin–orbit shift and, unless the value is vertical, zero-point energy. A member may never have been made. Each ion has the lowest form that any start reached. Other isomers weren't searched for, and may lie lower. The check that follows covers only the members that are marked as within it. On 23 measured adiabatic ionisation energies of transition metals' compounds (small oxides, carbonyls, Cp compounds and three monofluorides), ωB97M-V is off by a mean of 0.22 eV (2.9%), which passes the limit of 5% that was set beforehand, as do its trends."], "members": [{"member": "Cr(PF3)", "ωB97M-V": 5.93, "PBE0-D3(BJ)": 6.15, "r²SCAN-D4": 6.36, "B2GP-PLYP-D3(BJ)": 5.94, "CCSD(T)": 5.95}, {"member": "Mo(PF3)", "note": "The septet of Mo(PF3) lies too close to its quintet to be sure of its spin.", "ωB97M-V": 6.04, "PBE0-D3(BJ)": 6.21, "r²SCAN-D4": 6.33, "B2GP-PLYP-D3(BJ)": 6.16, "CCSD(T)": 6.14}, {"member": "W(PF3)", "note": "The methods disagree on the spin of W(PF3): the septet is lower in ωB97M-V, by up to 0.08 eV. The relaxed W(PF3) is taken as the quintet in every method. The spin–orbit shift, which is only rough for a transition metal's ions, is 0.36 eV for this value. Its own record has more doubts.", "ωB97M-V": 6.7, "PBE0-D3(BJ)": 6.87, "r²SCAN-D4": 6.95, "B2GP-PLYP-D3(BJ)": 6.85, "CCSD(T)": 6.8}, {"member": "Fe(PF3)", "note": "The methods disagree on the form of Fe(PF3): another is lower in ωB97M-V, by up to 0.23 eV. The methods disagree on the spin of Fe(PF3): the triplet is lower in ωB97M-V, by up to 0.07 eV. The relaxed Fe(PF3) is taken as the quintet in every method.", "PBE0-D3(BJ)": 6.58, "r²SCAN-D4": 6.86, "B2GP-PLYP-D3(BJ)": 6.52, "CCSD(T)": 6.58}, {"member": "Rh(PF3)", "ωB97M-V": 7.76, "PBE0-D3(BJ)": 7.72, "r²SCAN-D4": 7.77, "B2GP-PLYP-D3(BJ)": 7.94, "CCSD(T)": 7.85}, {"member": "Ir(PF3)", "ωB97M-V": 8.2, "PBE0-D3(BJ)": 8.23, "r²SCAN-D4": 8.31, "B2GP-PLYP-D3(BJ)": 8.44, "CCSD(T)": 8.4}, {"member": "Ni(PF3)", "note": "ωB97M-V is 0.61 eV from CCSD(T) for this value, so the main value is unsure. CCSD(T) is unsure, since its triples move it by 0.96 eV for this value. Its own record has more doubts.", "ωB97M-V": 7.02, "PBE0-D3(BJ)": 7.06, "r²SCAN-D4": 7.68, "B2GP-PLYP-D3(BJ)": 8.35, "CCSD(T)": 7.63}, {"member": "Pd(PF3)", "ωB97M-V": 8.4, "PBE0-D3(BJ)": 8.43, "r²SCAN-D4": 8.54, "B2GP-PLYP-D3(BJ)": 8.67, "CCSD(T)": 8.58}, {"member": "Pt(PF3)", "note": "ωB97M-V is 0.35 eV from CCSD(T) for this value, so the main value is unsure.", "ωB97M-V": 8.5, "PBE0-D3(BJ)": 8.65, "r²SCAN-D4": 8.83, "B2GP-PLYP-D3(BJ)": 8.86, "CCSD(T)": 8.85}, {"member": "Cu(PF3)", "ωB97M-V": 6.35, "PBE0-D3(BJ)": 6.49, "r²SCAN-D4": 6.74, "B2GP-PLYP-D3(BJ)": 6.43, "CCSD(T)": 6.38}, {"member": "Ag(PF3)", "PBE0-D3(BJ)": 6.51, "r²SCAN-D4": 6.61, "B2GP-PLYP-D3(BJ)": 6.46, "CCSD(T)": 6.44}, {"member": "Au(PF3)", "ωB97M-V": 7.12, "PBE0-D3(BJ)": 7.25, "r²SCAN-D4": 7.39, "B2GP-PLYP-D3(BJ)": 7.24, "CCSD(T)": 7.22}]}, {"quantity": "the adiabatic electron affinity, in eV", "methods_and_checks": ["Single points in PySCF, in a triple-zeta basis with diffuse functions (quadruple zeta for CCSD(T)), on ωB97X-D3(BJ) structures, with a shared spin–orbit shift and, unless the value is vertical, zero-point energy. A member may never have been made. Each ion has the lowest form that any start reached. Other isomers weren't searched for, and may lie lower. The check that follows covers only the members that are marked as within it. On 36 measured adiabatic electron affinities of transition metals' compounds (mostly oxides and carbonyls, with only two halides), ωB97M-V is off by a mean of 0.20 eV (9.8%), which passes the limit of 12% that was set beforehand, as do its trends."], "members": [{"member": "Cr(PF3)", "ωB97M-V": 0.82, "PBE0-D3(BJ)": 0.64, "r²SCAN-D4": 0.64, "B2GP-PLYP-D3(BJ)": 0.64, "CCSD(T)": 0.8}, {"member": "Mo(PF3)", "note": "The methods disagree on the spin of Mo(PF3)⁻: the sextet is lower in PBE0-D3(BJ) and r²SCAN-D4, by up to 0.21 eV. The relaxed Mo(PF3)⁻ is taken as the quartet in every method. The septet of Mo(PF3) lies too close to its quintet to be sure of its spin. Its own record has more doubts.", "ωB97M-V": 1.02, "PBE0-D3(BJ)": 0.86, "r²SCAN-D4": 0.87, "B2GP-PLYP-D3(BJ)": 0.89, "CCSD(T)": 1.12}, {"member": "W(PF3)", "note": "The methods disagree on the spin of W(PF3): the septet is lower in ωB97M-V, by up to 0.08 eV. The relaxed W(PF3) is taken as the quintet in every method. The methods disagree on the spin of W(PF3)⁻: the quartet is lower in PBE0-D3(BJ), by up to 0.03 eV. The relaxed W(PF3)⁻ is taken as the doublet in every method. Its own record has more doubts.", "ωB97M-V": 1.57, "PBE0-D3(BJ)": 1.28, "r²SCAN-D4": 1.32, "B2GP-PLYP-D3(BJ)": 1.72, "CCSD(T)": 1.76}, {"member": "Fe(PF3)", "note": "The methods disagree on the form of Fe(PF3): another is lower in ωB97M-V, by up to 0.23 eV. The methods disagree on the spin of Fe(PF3): the triplet is lower in ωB97M-V, by up to 0.07 eV. The relaxed Fe(PF3) is taken as the quintet in every method. Its own record has more doubts.", "PBE0-D3(BJ)": 0.92, "r²SCAN-D4": 1.02, "B2GP-PLYP-D3(BJ)": 0.86, "CCSD(T)": 1.39}, {"member": "Rh(PF3)", "note": "ωB97M-V is 0.44 eV from CCSD(T) for this value, so the main value is unsure.", "ωB97M-V": 1.11, "PBE0-D3(BJ)": 1.28, "r²SCAN-D4": 1.49, "B2GP-PLYP-D3(BJ)": 1.7, "CCSD(T)": 1.55}, {"member": "Ir(PF3)", "note": "ωB97M-V is 0.48 eV from CCSD(T) for this value, so the main value is unsure. The spin–orbit shift, which is only rough for a transition metal's ions, is 0.32 eV for this value. Its own record has more doubts.", "ωB97M-V": 0.94, "PBE0-D3(BJ)": 1.15, "r²SCAN-D4": 1.23, "B2GP-PLYP-D3(BJ)": 1.44, "CCSD(T)": 1.42}, {"member": "Ni(PF3)", "note": "In CCSD(T) the vertical affinity is above the adiabatic one, by up to 0.11 eV in electronic energy, which a method's own lowest structures and states couldn't give. These are single points on ωB97X-D3(BJ)'s, so at least one of the two values is poor there. In the reference determinant of CCSD(T), Ni(PF3)⁻ is a mixture of spins (⟨S²⟩ is 1.22, against 0.75 for a pure doublet), which makes CCSD(T) less sure.", "ωB97M-V": 0.66, "PBE0-D3(BJ)": 0.83, "r²SCAN-D4": 1.05, "B2GP-PLYP-D3(BJ)": 1.06, "CCSD(T)": 0.67}, {"member": "Pd(PF3)", "ωB97M-V": 0.52, "PBE0-D3(BJ)": 0.72, "r²SCAN-D4": 0.87, "B2GP-PLYP-D3(BJ)": 0.73, "CCSD(T)": 0.76}, {"member": "Pt(PF3)", "ωB97M-V": 1.19, "PBE0-D3(BJ)": 1.3, "r²SCAN-D4": 1.42, "B2GP-PLYP-D3(BJ)": 1.32, "CCSD(T)": 1.3}, {"member": "Cu(PF3)", "ωB97M-V": 1.29, "PBE0-D3(BJ)": 1.37, "r²SCAN-D4": 1.4, "B2GP-PLYP-D3(BJ)": 1.3, "CCSD(T)": 1.41}, {"member": "Ag(PF3)", "ωB97M-V": 1.38, "PBE0-D3(BJ)": 1.44, "r²SCAN-D4": 1.53, "B2GP-PLYP-D3(BJ)": 1.48, "CCSD(T)": 1.59}, {"member": "Au(PF3)", "ωB97M-V": 1.9, "PBE0-D3(BJ)": 2.04, "r²SCAN-D4": 2.1, "B2GP-PLYP-D3(BJ)": 2.15, "CCSD(T)": 2.17}]}, {"quantity": "the peak of the total cross section for ionisation by electrons, in Å²", "methods_and_checks": ["The binary-encounter-Bethe (BEB) model, on PySCF's Hartree–Fock orbitals with its threshold moved to DFT's ionisation energy, or on G₀W₀'s levels from ωB97X-D3(BJ). Both have core potentials beyond Ne. On 1 measured peak cross section of a transition metal's compound, BEB on Hartree–Fock's levels is off by 0.30 Å² (2.0%), but that is too few to judge."], "members": [{"member": "Cr(PF3)", "BEB on Hartree–Fock's levels": 9.23, "BEB on G₀W₀'s levels": 11.3}, {"member": "Mo(PF3)", "note": "The septet of Mo(PF3) lies too close to its quintet to be sure of its spin.", "BEB on Hartree–Fock's levels": 11.2, "BEB on G₀W₀'s levels": 13.9}, {"member": "W(PF3)", "note": "The methods disagree on the spin of W(PF3): the septet is lower in ωB97M-V, by up to 0.08 eV. The relaxed W(PF3) is taken as the quintet in every method. The triplet of W(PF3) lies too close to its quintet to be sure of its spin.", "BEB on Hartree–Fock's levels": 11.2, "BEB on G₀W₀'s levels": 13.9}, {"member": "Fe(PF3)", "note": "The methods disagree on the spin of Fe(PF3): the triplet is lower in ωB97M-V, by up to 0.07 eV. The relaxed Fe(PF3) is taken as the quintet in every method. The methods disagree on the form of Fe(PF3): another is lower in ωB97M-V, by up to 0.23 eV.", "BEB on Hartree–Fock's levels": 8.93, "BEB on G₀W₀'s levels": 10.8}, {"member": "Rh(PF3)", "BEB on Hartree–Fock's levels": 11.0, "BEB on G₀W₀'s levels": 13.3}, {"member": "Ir(PF3)", "BEB on Hartree–Fock's levels": 11.4, "BEB on G₀W₀'s levels": 13.6}, {"member": "Ni(PF3)", "BEB on Hartree–Fock's levels": 9.22, "BEB on G₀W₀'s levels": 11.6}, {"member": "Pd(PF3)", "BEB on Hartree–Fock's levels": 11.0, "BEB on G₀W₀'s levels": 13.2}, {"member": "Pt(PF3)", "BEB on Hartree–Fock's levels": 11.6, "BEB on G₀W₀'s levels": 13.7}, {"member": "Cu(PF3)", "BEB on Hartree–Fock's levels": 8.25, "BEB on G₀W₀'s levels": 10.5}, {"member": "Ag(PF3)", "BEB on Hartree–Fock's levels": 10.0, "BEB on G₀W₀'s levels": 12.1}, {"member": "Au(PF3)", "BEB on Hartree–Fock's levels": 10.5, "BEB on G₀W₀'s levels": 12.6}], "agreement": {"BEB on G₀W₀'s levels against BEB on Hartree–Fock's levels": {"on_each_member's_sign": {"agree": 12, "disagree": 0}, "on_each_pair's_order": {"agree": 59, "disagree": 5, "too_close_to_tell": 2}, "mean_difference": 2.25, "mean_absolute_difference_as_percent_of_the_mean_size": 21.8, "mean_absolute_difference_in_changes_between_members_as_percent_of_their_mean_size": 21.1}}}, {"quantity": "the mean static electronic polarisability, in Å³", "methods_and_checks": ["ωB97M-V without its VV10 term, in PySCF, with all electrons in x2c-TZVPPall and diffuse functions. The polarisability is the electronic part alone, from the dipole in small static fields. The check that follows covers only the members that are marked as within it. On 16 measured polarisabilities (of hydrides, halides, three metallocenes and OsO4), ωB97M-V is off by a mean of 0.31 Å³ (3.6%), which passes the limit of 6% that was set beforehand, as do its trends."], "members": [{"member": "Cr(PF3)", "ωB97M-V": 16.6}, {"member": "Mo(PF3)", "note": "The septet of Mo(PF3) lies too close to its quintet to be sure of its spin.", "ωB97M-V": 13.3}, {"member": "W(PF3)", "note": "The methods disagree on the spin of W(PF3): the septet is lower in ωB97M-V, by up to 0.08 eV. The relaxed W(PF3) is taken as the quintet in every method. The triplet of W(PF3) lies too close to its quintet to be sure of its spin.", "ωB97M-V": 13.6}, {"member": "Fe(PF3)", "note": "The methods disagree on the spin of Fe(PF3): the triplet is lower in ωB97M-V, by up to 0.07 eV. The relaxed Fe(PF3) is taken as the quintet in every method. The methods disagree on the form of Fe(PF3): another is lower in ωB97M-V, by up to 0.23 eV.", "ωB97M-V": 13.3}, {"member": "Rh(PF3)", "ωB97M-V": 8.91}, {"member": "Ir(PF3)", "ωB97M-V": 9.91}, {"member": "Ni(PF3)", "ωB97M-V": 8.01}, {"member": "Pd(PF3)", "ωB97M-V": 7.79}, {"member": "Pt(PF3)", "ωB97M-V": 8.72}, {"member": "Cu(PF3)", "ωB97M-V": 11.5}, {"member": "Ag(PF3)", "ωB97M-V": 13.6}, {"member": "Au(PF3)", "ωB97M-V": 9.94}]}]}